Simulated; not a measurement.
{"formula": "C17H11LaO11", "space_group": "P-1", "property": "spin–orbit splittings at the band edges", "method": {"name": "r²SCAN with spin–orbit coupling", "program": "dft", "known_error": "In our tests on 11 semiconductors with no atom heavier than tellurium, r²SCAN's split-off energies were typically 5% under the measured ones (in Carrier and Wei, arXiv:cond-mat/0403409), while its gaps are usually too narrow, and its spin splittings have had only one test against measurement (Sakano et al., arXiv:1205.3005)."}, "notes": ["The bands, and so the gap, were made self-consistent with spin–orbit coupling, with no atom moved.", "The crystal has an inversion, which with time reversal keeps every level twofold, so no band's spins are split.", "Coordinates of k are in the reciprocal axes of the conventional cell.", "The remaining notes are on the crystal's structure and ground state.", "The gap in r²SCAN+rVV10 is typically 20 to 30% too narrow, by our tests."], "structure": {"cell": {"a": 8.878, "b": 8.755, "c": 12.609, "alpha": 82.04, "beta": 69.42, "gamma": 59.58}, "sites": [["La", "2i", 0.083, 0.2686, 0.0903], ["H", "2i", 0.0573, 0.0325, 0.3514], ["H", "2i", 0.0623, 0.5431, 0.2693], ["H", "2i", 0.13, 0.5068, 0.6008], ["H", "2i", 0.1578, 0.2379, 0.5591], ["H", "2i", 0.217, 0.9005, 0.9847], ["H", "2i", 0.261, 0.6095, 0.5158], ["H", "2i", 0.3463, 0.8674, 0.3893], ["H", "2i", 0.3896, 0.9331, 0.9382], ["H", "2i", 0.3832, 0.8325, 0.7808], ["H", "2i", 0.4508, 0.6868, 0.0349], ["H", "2i", 0.4975, 0.491, 0.6408], ["C", "2i", 0.1116, 0.9806, 0.6985], ["C", "2i", 0.1537, 0.647, 0.0591], ["C", "2i", 0.1814, 0.5608, 0.249], ["C", "2i", 0.2464, 0.6178, 0.1432], ["C", "2i", 0.2404, 0.4951, 0.523], ["C", "2i", 0.2583, 0.0288, 0.6714], ["C", "2i", 0.2624, 0.1647, 0.5996], ["C", "2i", 0.2667, 0.5302, 0.3293], ["C", "2i", 0.3259, 0.1262, 0.2389], ["C", "2i", 0.3375, 0.3875, 0.8387], ["C", "2i", 0.3916, 0.9345, 0.724], ["C", "2i", 0.3972, 0.6442, 0.1171], ["C", "2i", 0.4019, 0.2049, 0.583], ["C", "2i", 0.4251, 0.5443, 0.3015], ["C", "2i", 0.4564, 0.898, 0.3717], ["C", "2i", 0.4636, 0.0309, 0.2993], ["C", "2i", 0.4877, 0.6039, 0.1955], ["O", "2i", 0.0301, 0.0154, 0.6214], ["O", "2i", 0.0721, 0.9101, 0.787], ["O", "2i", 0.0689, 0.5625, 0.0673], ["O", "2i", 0.1562, 0.7539, 0.9815], ["O", "2i", 0.1625, 0.1511, 0.2834], ["O", "2i", 0.1856, 0.4855, 0.4333], ["O", "2i", 0.2164, 0.498, 0.7947], ["O", "2i", 0.2588, 0.9857, 0.9862], ["O", "2i", 0.3204, 0.2782, 0.9106], ["O", "2i", 0.3764, 0.1799, 0.1411], ["O", "2i", 0.4103, 0.3451, 0.5231]], "relaxed_in": "r²SCAN+rVV10", "starting_structure": "a measured one from the Crystallography Open Database"}, "values": {"r²SCAN_gap_without_the_coupling_eV": 3.26, "r²SCAN_gap_with_the_coupling_eV": 3.26, "valence_top_at": "near k = (−0.25, 0.04, 0.13)", "conduction_bottom_at": "near k = (0.12, −0.02, 0.52)", "valence_spin_splitting_meV": 0, "valence_spin_splitting_coefficient_α_eV_Å": 0, "conduction_spin_splitting_meV": 0, "conduction_spin_splitting_coefficient_α_eV_Å": 0}, "ground_state": {"method": "r²SCAN+rVV10", "program": "dft", "energy_above_hull_meV_per_atom": 184, "magnetic_order": "none"}, "notes_on_the_results": {"notes": ["Without the coupling, neither edge is a threefold level that lies clear of the other bands, so no split-off energy is given."]}, "run_times": {"this_property": ["r²SCAN single point, 2 runs (80 atoms): 10 s (12 k-points) and 35 s (75 k-points) on 16 vCPUs (AMD EPYC).", "r²SCAN single point with band energies, 2 runs (80 atoms, 12 k-points): 30 s (bands at 46 k-points) and 40 s (bands at 96 k-points) on 16 vCPUs (AMD EPYC).", "r²SCAN+SOC single point with band energies (80 atoms, 12 k-points, with a search for the band edges over many further k-points): 46 s on 16 vCPUs (AMD EPYC).", "Together these used 43 vCPU-minutes."]}}